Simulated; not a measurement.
{"formula": "InTe", "space_group": "R-3m", "property": "quasiparticle band gap", "method": {"name": "G₀W₀ from r²SCAN, without phonons or spin–orbit coupling, but for the values that name the coupling", "program": "dft", "known_error": "In our tests on 16 semiconductors with heavy atoms, none an oxide, G₀W₀ from r²SCAN missed the measured band gap by 0.2 eV on average without spin–orbit coupling, and by 0.13 with it."}, "notes": ["For the gap with spin–orbit coupling, each band edge is moved as the coupling moves it in r²SCAN.", "The DFT code gives the quasiparticle levels, and our own scripts extrapolate them in plane waves and k-points and interpolate them onto a denser mesh of k-points.", "Coordinates of k are in the reciprocal axes of the conventional cell."], "values": {"band_gap_eV": 1.21, "gap_type": "direct, or nearly so", "valence_top_at": "zone-boundary point k = (0, 0, 1.5)", "conduction_bottom_at": "zone-boundary point k = (0, 0, 1.5)", "least_direct_gap_eV": 1.21, "numerical_error_eV": 0.07, "quasiparticle_weight_at_valence_top": 0.77, "quasiparticle_weight_at_conduction_bottom": 0.78, "gap_between_the_same_states_in_r²SCAN_eV": 0.72, "gap_between_the_same_states_with_bare_exchange_eV": 5.3, "band_gap_with_spin_orbit_eV": 1.11, "least_direct_gap_with_spin_orbit_eV": 1.11}, "measured": ["Measured on InTe (I4/mcm): band gap 0.22 eV (polycrystal, optical absorption).", "Measured on InTe (tetragonal TlSe-type, I4/mcm): band gap 0.4 eV (77 K, scanning tunnelling spectroscopy)."], "structure": {"cell": {"a": 4.317, "c": 26.71}, "sites": [["In", "6c", 0, 0, 0.052], ["Te", "6c", 0, 0, 0.2298]], "relaxed_in": "r²SCAN+rVV10", "starting_structure": "a calculated one from the Alexandria database"}, "ground_state": {"method": "r²SCAN+rVV10", "program": "dft", "energy_above_hull_meV_per_atom": 0, "band_gap_eV": 0.61, "band_gap_with_spin_orbit_eV": 0.51, "magnetic_order": "none"}, "notes_on_the_results": {"notes": ["G₀W₀ starts from r²SCAN without rVV10, whose gap on this structure is 0.64 eV.", "Other k-points, in another valley or along a flat band, lie so near an edge in energy that whether the gap is direct is too close to tell. Taken at face value, the conduction band is about as high at the zone-boundary point k = (0.5, 0, 0.5) as at the zone-boundary point k = (0, 0, 1.5).", "In r²SCAN+rVV10 the conduction-band bottom is at the zone-boundary point k = (0.5, 0, 0.5), where G₀W₀'s band is too near its own bottom to tell which is lower.", "In r²SCAN, G₀W₀'s two edge states lie 0.08 eV farther apart than r²SCAN's own band edges.", "On 128 k-points, with the screening and the empty bands cut off at 100 eV, G₀W₀'s gap is an unconverged 1.18 eV. Extrapolating the mesh, from 50 and 128 points, changes that by +0.03 eV. Extrapolating the basis, by runs with harder PAW files and cutoffs of up to 260 eV on a coarser mesh, and by a remainder that is fitted to higher cutoffs in small cells, changes it by 0.00 eV. The numerical error is about ±0.07 eV, mostly from the basis."]}, "run_times": {"this_property": ["G₀W₀@r²SCAN quasiparticle energies with their ground state, 5 runs (4 atoms): from 8 s (4 k-points, 355 bands, 100 eV screening cutoff) to 42 s (4 k-points, 1,405 bands, 260 eV screening cutoff) on 4 vCPUs (Intel Xeon), summing to 1.7 min.", "G₀W₀@r²SCAN quasiparticle energies with their ground state (4 atoms, 128 k-points, 355 bands, 100 eV screening cutoff): 7 s on 16 vCPUs (AMD EPYC).", "r²SCAN+rVV10 single point with band energies (4 atoms, 196 k-points, bands at 12 k-points): 9 s on 4 vCPUs (Intel Xeon).", "r²SCAN single point, 2 runs (4 atoms): 5 s (81 k-points) and 7 s (338 k-points) on 4 vCPUs (AMD EPYC).", "r²SCAN single point with band energies, 2 runs (4 atoms, 196 k-points): 7 s (bands at 9 k-points) and 9 s (bands at 88 k-points) on 4 vCPUs (AMD EPYC).", "r²SCAN+SOC single point with band energies (4 atoms, 100 k-points, with a search for the band edges over many further k-points): 11 s on 16 vCPUs (Intel Xeon).", "Together these used 14 vCPU-minutes."]}}